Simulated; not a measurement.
{"material": "amorphous Ta₀.₈Si₀.₂O₂.₀₆N₀.₂₃ on Si₃Ge", "family": "amorphous insulators on silicon, germanium and other cubic channels", "design": {"channel": "Si3Ge", "host": "Ta", "guest": "Si", "share": 0.2, "nitrogen": 0.1}, "what": "band alignment of amorphous Ta₀.₈Si₀.₂O₂.₀₆N₀.₂₃ and Si₃Ge(001), as the mean of 10 stacks", "method": "A stack is periodic, with two abrupt interfaces on Si₃Ge(001), and has no native oxide, interlayer, hydrogen or fixed charge. The insulator has just enough extra anions to take the electrons of the faces' cut bonds. The channel is an unstrained, ordered cell of eight atoms, and not a random alloy. The insulator was melted and quenched between the faces by the learned potential PET-MAD, with every mass set to 25 u, under restraints that keep the channel whole, its back bonds free of anions, the anions apart and the film unpolarised. Then r²SCAN relaxed it for up to about eight steps at one k-point, with the channel's inner planes held, and lined up the two sides by the potentials at their atoms. The insulator's edges are medians over 6 cells of the glass alone, which PET-MAD quenched and r²SCAN relaxed. They are from PBE0 with 1/ε∞ of exact exchange, in one snapshot of PET-MAD's zero-point and 300 K vibrations. The channel's edges are HSE06's at r²SCAN's lattice, with the valence edge raised as spin–orbit coupling raises r²SCAN's. The code is our DFT code, but for the channel's lattice and spin–orbit shift and the glass's ε∞, which are VASP's. The optical permittivity is from r²SCAN in VASP.", "check_against_measurements": {"summary": "This method failed its check, against internal photoemission from one group on 12 channels and photoemission from seven groups on silicon. Between channels, a change in the insulator's conduction edge over the channel's valence edge was 0.68 eV off (root mean square), where 0.5 was allowed and predicting no change gives 0.70. A change of insulator was 0.69 eV off for electrons, against 0.64, and 0.87 for holes, against 0.92. Without silica, both were about twice as far off as predicting no change. Against internal photoemission, the conduction edges of insulators other than silica lay 0.5 eV too low on silicon, on average, and 0.5 eV too high on germanium. Barriers for holes were 0.7 eV too high on average, and Al₂O₃'s and HfO₂'s on silicon 0.9 to 2.3 eV too high. Nine of the alloy channels weren't compared, SiGe among them. The channel's gap, which the barrier for electrons subtracts, is unchecked, as are the density, the permittivity and the bonds.", "properties": {}}, "caveats": ["The potential feels no long-range field, and it sets where the ions near the interface end up, and so the interface's dipole. Melting eight pairs again in r²SCAN moved their mean barriers by up to 0.7 eV, and the standard errors leave that out.", "A stack has a gap if r²SCAN gives it over 0.3 eV at its one k-point. The others are averaged in, and the mean is unsound if they are the majority.", "By our own rule, a cell is partly crystallised if its cations' strongest Bragg peak is over half a perfect crystal's. Glassy ones have 0.15 to 0.4 of it, and some lie between.", "The hybrid's gaps of these glasses can miss those of real films by about 2 eV either way. Silica's is 9.9 eV against a measured 8.9 (Afanas'ev and Stesmans, 2000)."], "against_photoemission": "This very pair wasn't compared. In the check's Ta₂O₅ on Si, the barrier for holes is 0.53 eV above one group's measured value. Nitrogen moves the valence edge, and this design may miss by another amount.", "percent_of_stacks_with_a_gap": 70.0, "channel_gap_ev": 0.915, "values": {"electron_barrier_ev": 0.597, "hole_barrier_ev": 3.68, "insulator_gap_ev": 5.192, "density_g_cm3": 6.323, "optical_permittivity": 3.948}, "standard_errors_of_sampling": {"electron_barrier_ev": 0.126, "hole_barrier_ev": 0.156, "insulator_gap_ev": 0.08, "density_g_cm3": 0.111, "optical_permittivity": 0.055}, "standard_deviation_between_stacks_ev": 0.396, "with_the_glass_edges_from": {"r2scan": {"electron_barrier_ev": -0.068, "hole_barrier_ev": 2.701}, "hse06": {"electron_barrier_ev": 0.298, "hole_barrier_ev": 3.269}, "dielectric_dependent_pbe0_at_rest": {"electron_barrier_ev": 0.67, "hole_barrier_ev": 3.655}}, "partly_crystallised_but_counted_with_the_rest": {"stacks": "0 of 10", "cells_of_the_glass": "0 of 6"}, "definitions": "The barrier for holes is the channel's valence edge less the insulator's, and that for electrons is the insulator's conduction edge less the channel's. By our own rule, the glass's valence edge passes over one filled level for every 20 anions, which in oxides usually puts it 0.2 to 0.7 eV under the highest, and with nitrogen can put it further. Its conduction edge passes over up to as many empty levels that are spread over fewer than ten atoms.", "run_times": ["r²SCAN and HSE06 on the channel's crystal in our DFT code (8 atoms): 120 s on 16 vCPUs (Intel Xeon).", "melt, quench and vibrations of the glass with PET-MAD, 6 runs (102 atoms): 837 to 2,651 s each on 4 vCPUs (AMD EPYC, Intel Xeon).", "r²SCAN relaxation of the glass in our DFT code, 6 runs (102 atoms): 192 to 663 s each on 16 vCPUs (AMD EPYC, Intel Xeon).", "levels of the glass in our DFT code, once with HSE06 and twice with dielectric-dependent PBE0, 6 runs (102 atoms): 224 to 734 s each on 16 vCPUs (AMD EPYC, Intel Xeon).", "melt and quench of the insulator on the channel with PET-MAD, 10 runs (218 atoms): 1,091 to 1,811 s each on 16 vCPUs (AMD EPYC).", "r²SCAN relaxation of the stack in our DFT code, 10 runs (218 atoms): 218 to 512 s each on 16 vCPUs (AMD EPYC, Intel Xeon)."]}